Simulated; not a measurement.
{"property": "core-level binding energies and their shifts (XPS)", "surface": "hydroxylated monoclinic HfO₂(-111), with 2.3 terminal OH and 2.3 bridging OH per nm²", "species": "What this step leaves on the surface.", "step": "Later ligand exchange, on hydroxylated monoclinic HfO₂(-111), with 2.3 terminal OH and 2.3 bridging OH per nm²: first HfCp(NMe₂)₃ binds at O–H and loses NMe₂ as HNMe₂; then the grafted group loses NMe₂ as HNMe₂ to another O–H; and in this step the grafted group loses NMe₂ as HNMe₂ to another O–H", "equation": "O–H* + (O)₂Hf(C₅H₅)(NMe₂)* → (O)₃Hf(C₅H₅)* + HNMe₂", "notation": "A star marks what is bound to the surface. The atoms before a grafted atom count the surface's hydrogens that its ligands have taken, and it may be bonded to more. Cp is cyclopentadienyl and NMe₂ is dimethylamido.", "molecules": ["HfCp(NMe₂)₃, (cyclopentadienyl)tris(dimethylamido)hafnium", "HNMe₂, dimethylamine"], "structure_from": "r²SCAN+rVV10 in our DFT code relaxed it, after a search with a learned potential. In that functional the step's energy is +1.47 eV, where a negative one is downhill. That doesn't show that the step occurs, and the product may have lower forms.", "series": ["Core levels after a step on several surfaces: first HfCp(NMe₂)₃ binds at X–H and loses NMe₂ as HNMe₂; then the grafted group loses NMe₂ as HNMe₂ to another X–H; and in this step the grafted group loses NMe₂ as HNMe₂ to another X–H, changing the surface", "Core levels after a step on hydroxylated monoclinic HfO₂(-111), with 2.3 terminal OH and 2.3 bridging OH per nm²: first a precursor of Hf binds at O–H and loses NMe₂ as HNMe₂; then the grafted group loses NMe₂ as HNMe₂ to another O–H; and in this step the grafted group loses NMe₂ as HNMe₂ to another O–H, changing the rest of the precursor", "Core levels after a step on hydroxylated monoclinic HfO₂(-111), with 2.3 terminal OH and 2.3 bridging OH per nm²: HfCp(NMe₂)₃ loses one NMe₂ after another, the first as it arrives from the gas, changing the number of ligands already lost"], "slab": "The slab was cut from the bulk crystal, with 3 trilayers, of which the lowest is held. Water was split on it, at places that were sought with the learned potential PET-MAD and ranked in r²SCAN+rVV10. Its back has the same ending, which is held too. Here its cell has 78 O, 37 Hf, 14 H and 5 C in all, on 1.31 nm², which makes 0.76 of the added species per nm². A terminal OH can lean over to bridge two Hf at almost no change of energy, so an adsorbate can move it. On the like face of ZrO₂ every OH is bridging.", "definition": "A binding energy is the energy that takes one electron out of that atom's core shell, with the other electrons relaxed and the nuclei held, as in the main line of an X-ray photoelectron spectrum (XPS). It counts from the clean face's vacuum level, with the substrate's own lines held where they are on the clean face, as spectra are aligned in practice. A measured spectrum counts from the sample's Fermi level, and so lies several eV lower, so it's the distances between the lines here, the substrate's included, that compare with one. A shift is this line less the other, so that a positive one is a higher binding energy. Its initial-state part is the change in the depth of the shell's Kohn–Sham level without a hole, and its final-state part is the rest, which is negative where the hole is better screened. Satellites, multiplets and vibrations are left out.", "method": "Plane-wave PAW DFT in VASP 6.6.1, in r²SCAN, HSE06 and PBEsol, all on that one structure, with a cutoff of 450 eV, real-space projectors, Gaussian smearing of 0.05 eV, the Γ point, and the Coulomb kernel cut off across the vacuum. The PAW files are O, Hf_sv_GW, H and C. Each energy is the difference of two self-consistent total energies, with and without the hole (ΔSCF). The hole is spherical and has no spin, and the rest of the core is frozen. The runs have no spin. The electron leaves the slab. Our own classical correction turns the thin slab, with a hole in every cell, into a thick solid with one hole. It treats the hole as a charge in a layered dielectric (after Komsa and Pasquarello, Phys. Rev. Lett. 110, 095505, 2013), whose permittivity is the slab's own answer to a field in r²SCAN. With a hole the bands' fillings are held, with few or no empty bands, so VASP's warnings of too few bands and of their order are expected. The energy is minimised until a step gains under 3 meV, or for at most 16 steps (twice, if those still gain over 30), in PBEsol from the ground state's orbitals, and then in each other functional from the last one's. That aims at the state which grows out of the ground state, though where the hole pulls an empty level down, electrons can drift into it. Charges are Bader's, from critic2, and count the hole's own. They're only a rough guide to a shift, since a hole makes its atom's basin swell, and the border between two atoms of one element moves easily. So a species' gain of Bader electrons overstates what the hole draws from the slab, most of all where its atom is bonded to the surface. A bond here is a distance within about 0.4 Å of the sum of two covalent radii.", "scale": "The calculation gives only differences, so each functional is made to match one measured line of each element, which no shift depends on: Hf 4f7/2 at 14.2 eV from the Fermi level in hafnium (as given by the X-Ray Data Booklet), with HSE06 made to match r²SCAN on HfCl4 gas instead; C 1s at 290.84 eV in CH4 gas (as given by Wang and Chong, 2025); O 1s at 539.9 eV in H2O gas (as given by Ozaki et al., 2016). ", "known_errors": "Our lab check was on OH, water and small molecules on oxides, half of them on TiO₂. r²SCAN missed 14 measured shifts between two lines of one element in one sample by 0.30 eV on average, or 11% of their mean size (HSE06 by 0.31 eV and PBEsol by 0.29 eV), and by 1.1 at most, and had the right sign in 14 of the 14 of 0.2 eV or more. It missed 4 distances between lines of unlike elements by 0.34 eV on average, or 0.16% (HSE06 by 0.26 eV and PBEsol by 0.53 eV), and by 0.5 at most. That met our own marks. It had no case like this one, with such a species on this sort of substrate, so these values' errors may be larger. A transition metal's own line in a compound is less sure: r²SCAN missed 6 measured shifts of Ti, Cr, Fe and Co between gases by 0.45 eV on average, or 18% (HSE06 by 0.30 eV). The scale of Hf is set in a metallic crystal, and carries over to other materials less well. On such scales r²SCAN's binding energies of gases were off from measurements by -0.1 to +0.1 eV for Sn, -1.2 to -0.3 eV for Ti, -1.1 to -0.3 eV for Cr, +0.3 to +0.4 eV for Fe and +0.2 to +0.9 eV for Co (at most 0.3%), and no other element was tested. A distance between such a line and another element's has that error too, and shifts between like compounds should be surer. On the molecules by which we chose the PAW files, r²SCAN's shifts differed on average from those of all-electron PySCF, whose whole core relaxes, by 0.04 eV for Hf (2%; 3 molecules; 0.25 eV in the final-state part alone), 0.05 eV for C (1%; 10 molecules; 0.03 eV in the final-state part alone) and 0.03 eV for O (2%; 8 molecules; 0.05 eV in the final-state part alone). In tests on a few insulators and semiconductors, a line moved by 0.03 eV on average and 0.16 at most with the holes twice as far apart, at the same coverage (21 holes, in PBEsol); by 0.03 eV on average and 0.10 at most with a thicker slab (9 holes, in PBEsol); by 0.01 eV on average and 0.08 at most with a finer k-mesh (15 holes, in PBEsol); by 0.03 eV on average and 0.13 at most with a cutoff of 600 eV and exact projectors (9 holes, in r²SCAN). Between our thin slabs of one compound, the distance of the substrate's own lines from each other varies by up to about 0.4 eV (0.7 in SrTiO₃). No shift of a surface species from a free molecule was checked against measurements, and such a one also has the error of the face's vacuum level. The lines are for this coverage, and include the field of the species in the other cells. In three PBEsol tests outside metals, a quarter of the coverage moved a line by 0.14 to 0.37 eV, or 14 to 27% of the species' change to the vacuum level. A line also depends on its structure: bonds 0.02 Å shorter moved one molecule's Hf 4f by 0.22 eV.", "not_calculated": "The lines of 1 further sort of atom in or beside the species.", "substrate": {"about": "Its own lines are of a hole on one atom near the clean slab's middle, which is only 5 Å under its outermost atoms, moved by their initial-state shifts to the mean of that element's atoms there.", "binding_energy_eV": {"Hf 4f7/2": {"r²SCAN": 21.33, "HSE06": 21.31, "PBEsol": 20.97}, "O 1s": {"r²SCAN": 535.2, "HSE06": 535.2, "PBEsol": 535.35}}, "standard_deviation_of_those_atoms'_levels_in_r²SCAN_eV": {"Hf": 0.05, "O": 0.21}, "electronic_permittivity_in_the_slab's_middle_in_r²SCAN": 4.5, "change_of_the_vacuum_level_from_the_clean_face's_in_r²SCAN_eV": -0.38}, "lines": [{"line": "Hf 4f7/2", "atom": "Hf1", "which_is": "Hf in C5H5Hf, bonded to 5 C, and to 3 O of the surface", "atoms_like_it_with_itself": 1, "bond_lengths_ang": {"C": [2.51, 2.51, 2.53, 2.55, 2.56], "surface O": [1.89, 1.97, 2.03]}, "height_over_the_clean_face's_outermost_heavy_atom_ang": 0.5, "binding_energy_eV": {"r²SCAN": 21.25, "HSE06": 21.21, "PBEsol": 20.94}, "shifts": [{"from": "the substrate's own line", "eV": {"r²SCAN": -0.08, "HSE06": -0.1, "PBEsol": -0.03}, "initial-state_part_in_r²SCAN_eV": -0.2, "final-state_part_in_r²SCAN_eV": 0.12}, {"from": "free HfCp(NMe2)3's Hf bonded to 3 N and 5 C", "eV": {"r²SCAN": 0.8, "HSE06": 0.82, "PBEsol": 0.77}, "initial-state_part_in_r²SCAN_eV": 1.44, "final-state_part_in_r²SCAN_eV": -0.64}], "in_r²SCAN": {"bader_charge_without_and_with_the_hole_e": [2.4, 2.46], "species'_gain_of_bader_electrons_with_the_hole": 0.58, "correction_for_the_hole's_images_already_included_eV": 2.67}}, {"line": "C 1s", "atom": "C2", "which_is": "C in C5H5Hf, bonded to H, 2 C and Hf", "atoms_like_it_with_itself": 5, "bond_lengths_ang": {"H": [1.08], "C": [1.41, 1.42], "Hf": [2.56]}, "height_over_the_clean_face's_outermost_heavy_atom_ang": 2.4, "binding_energy_eV": {"r²SCAN": 290.09, "HSE06": 290.23, "PBEsol": 290.1}, "shifts": [{"from": "free HfCp(NMe2)3's C bonded to H, 2 C and Hf", "eV": {"r²SCAN": 0.16, "HSE06": 0.2, "PBEsol": 0.12}, "initial-state_part_in_r²SCAN_eV": 0.9, "final-state_part_in_r²SCAN_eV": -0.74}], "in_r²SCAN": {"bader_charge_without_and_with_the_hole_e": [-0.14, -1.26], "species'_gain_of_bader_electrons_with_the_hole": 0.21, "range_of_the_like_atoms'_initial-state_shifts_from_this_one_eV": [-0.03, 0.03], "correction_for_the_hole's_images_already_included_eV": 2.91}}, {"line": "O 1s", "atom": "O3", "which_is": "surface O bonded to 2 Hf, and to Hf of the species", "atoms_like_it_with_itself": 2, "bond_lengths_ang": {"Hf": [2.12, 2.22], "species Hf": [1.97]}, "height_over_the_clean_face's_outermost_heavy_atom_ang": -0.6, "binding_energy_eV": {"r²SCAN": 535.65, "HSE06": 535.66, "PBEsol": 535.77}, "shifts": [{"from": "the substrate's own line", "eV": {"r²SCAN": 0.45, "HSE06": 0.46, "PBEsol": 0.43}, "initial-state_part_in_r²SCAN_eV": 0.34, "final-state_part_in_r²SCAN_eV": 0.11}], "in_r²SCAN": {"bader_charge_without_and_with_the_hole_e": [-1.29, -0.78], "range_of_the_like_atoms'_initial-state_shifts_from_this_one_eV": [0.0, 0.2], "correction_for_the_hole's_images_already_included_eV": 2.51}}, {"line": "Hf 4f7/2", "atom": "Hf4", "which_is": "surface Hf bonded to 6 O", "atoms_like_it_with_itself": 1, "bond_lengths_ang": {"O": [2.02, 2.07, 2.1, 2.11, 2.13, 2.28]}, "height_over_the_clean_face's_outermost_heavy_atom_ang": -1.5, "binding_energy_eV": {"r²SCAN": 21.73, "HSE06": 21.76, "PBEsol": 21.33}, "shifts": [{"from": "the substrate's own line", "eV": {"r²SCAN": 0.4, "HSE06": 0.45, "PBEsol": 0.36}, "initial-state_part_in_r²SCAN_eV": 0.24, "final-state_part_in_r²SCAN_eV": 0.16}], "in_r²SCAN": {"bader_charge_without_and_with_the_hole_e": [2.67, 2.81], "correction_for_the_hole's_images_already_included_eV": 2.35}}, {"line": "O 1s", "atom": "O5", "which_is": "surface O bonded to 2 Hf", "atoms_like_it_with_itself": 1, "bond_lengths_ang": {"Hf": [1.96, 1.97]}, "height_over_the_clean_face's_outermost_heavy_atom_ang": -0.7, "binding_energy_eV": {"r²SCAN": 534.18, "HSE06": 534.15, "PBEsol": 534.36}, "shifts": [{"from": "the substrate's own line", "eV": {"r²SCAN": -1.03, "HSE06": -1.05, "PBEsol": -0.99}, "initial-state_part_in_r²SCAN_eV": -1.07, "final-state_part_in_r²SCAN_eV": 0.04}], "in_r²SCAN": {"bader_charge_without_and_with_the_hole_e": [-1.2, -0.72], "correction_for_the_hole's_images_already_included_eV": 2.38}}, {"line": "O 1s", "atom": "O6", "which_is": "surface O bonded to Hf, and to Hf of the species", "atoms_like_it_with_itself": 1, "bond_lengths_ang": {"Hf": [2.04], "species Hf": [1.89]}, "height_over_the_clean_face's_outermost_heavy_atom_ang": 0.0, "binding_energy_eV": {"r²SCAN": 534.78, "HSE06": 534.75, "PBEsol": 534.92}, "shifts": [{"from": "the substrate's own line", "eV": {"r²SCAN": -0.42, "HSE06": -0.44, "PBEsol": -0.43}, "initial-state_part_in_r²SCAN_eV": -0.48, "final-state_part_in_r²SCAN_eV": 0.06}], "in_r²SCAN": {"bader_charge_without_and_with_the_hole_e": [-1.22, -0.73], "correction_for_the_hole's_images_already_included_eV": 2.56}}], "agreement_of_the_functionals": {"shifts_whose_sign_they_agree_on": 6, "shifts_whose_sign_they_disagree_on": 0, "other_shifts_within_0.1_eV_of_zero_in_one_or_more": 1, "their_mean_span": "0.06 eV, or 12% of the shifts' mean size"}, "clean_face's_top_atoms'_binding_energies_in_r²SCAN_eV": ["O bonded to H and Hf, 0.0 Å deep: 535.96", "Hf bonded to 7 O, 1.9 Å deep: 21.28", "Hf bonded to 7 O, 2.2 Å deep: 21.59", "O bonded to H and 2 Hf, 0.6 Å deep: 536.22", "O bonded to 3 Hf, 1.3 Å deep: 534.75", "O bonded to 3 Hf, 1.2 Å deep: 535.15", "Hf bonded to 6 O, 1.9 Å deep: 21.52", "O bonded to 4 Hf, 2.8 Å deep: 535.51", "O bonded to 3 Hf, 2.0 Å deep: 534.75", "O bonded to 3 Hf, 1.7 Å deep: 535.11", "O bonded to 3 Hf, 3.2 Å deep: 535.19"], "structure": {"about": "In Å, with z along the outward normal. The atoms with lines are numbered, and the rest of the species and the slab's nearest atoms follow.", "cell_ang": [[11.87, 0.0, 0.0], [-4.945, 11.033, 0.0], [0.0, 0.0, 24.0]], "atoms": ["Hf1 0.00 0.00 0.00", "C2 0.80 -1.53 1.89", "O3 -1.50 -0.60 -1.13", "Hf4 2.50 -3.61 -2.07", "O5 4.82 3.03 -1.21", "O6 0.06 1.81 -0.53", "C -1.08 -0.26 2.25", "C -0.62 -1.56 1.92", "C 1.21 -0.21 2.21", "C 0.05 0.57 2.44", "H -2.12 0.03 2.35", "H -1.24 -2.43 1.71", "H 1.45 -2.36 1.66", "H 2.23 0.14 2.26", "H 0.03 1.62 2.69", "Hf 5.87 2.20 -2.64", "Hf 3.31 3.91 -2.12", "O 3.52 -4.39 -3.63", "O 1.18 -1.01 -1.30", "Hf 0.20 2.40 -2.48", "O 3.57 -1.85 -2.31", "O 1.62 -5.51 -2.07", "O 4.25 -4.27 -1.10", "Hf -3.12 0.22 -2.22", "O 0.85 -3.18 -3.35", "Hf -0.38 -1.47 -2.83", "O 0.61 -3.80 -0.81", "H 0.19 -3.06 -0.37", "O 4.23 3.18 -3.71", "H 4.75 -3.50 -0.71", "O -2.10 -0.68 -3.69", "O 2.28 2.03 -1.95", "O -1.80 1.77 -2.53", "O 4.62 5.63 -2.08", "O 4.66 0.50 -2.36", "O -1.57 -3.07 -2.44", "O -4.07 -1.70 -1.82", "O 6.85 4.10 -3.15", "O -0.90 4.18 -2.24"]}, "run_times": ["the ground state of a slab in VASP, in PBEsol and then r²SCAN and then HSE06, with its answer to a field (134 atoms): 4,727 s on 16 vCPUs (AMD EPYC).", "a core hole of a slab in VASP, in PBEsol and then r²SCAN and then HSE06, 6 runs (134 atoms): 2,081 to 2,878 s each on 16 vCPUs (AMD EPYC, Intel Xeon)."]}